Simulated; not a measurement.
{"formula": "Be2Te7Cl6", "space_group": "Pnnm", "property": "point defect", "of": {"defect": "Se on Cl's site", "site": ["Cl", "8h", 0.143, 0.1508, 0.1453]}, "method": {"name": "HSE06 supercell at one k-point, with the atoms held where r²SCAN+rVV10 left them after a search in PBEsol, and corrected for its size", "program": "VASP 6.6.1, with our DFT code for the band gap and the permittivities, and pydefect 0.10.1 for the correction", "known_error": "Only two deep acceptors' levels were checked, which were 0.06 and 0.13 eV deeper than measured; it binds localised holes less deeply than our study in r²SCAN, by up to 2 eV in the widest gaps."}, "notes": ["Charges from +1 to −1 were calculated, in a supercell of 60 atoms whose images lie 10.9 Å apart. There, at one mean-value k-point, away from Γ, VASP relaxed ten defect structures with PBEsol, and then, with r²SCAN+rVV10, the best at each charge that the defect held. A relaxation stops, often at its first step in the second functional, once it is predicted to gain under 4 meV more in the first or 8 meV in the second, and that gain is counted. One that runs out of steps may have up to 50 meV left. The size correction (after Kumagai and Oba) uses a static permittivity taken as 10.2 to 19.2 by axis. In our DFT code's perturbation theory with r²SCAN a polar vibration is too near zero in frequency to fix the permittivity, and that vibration is taken as real and very soft. Of two sites it is on the one that is lowest at a charge of −1, by 0.86 eV in PBEsol. Its other charges were started only there, and on another site its levels may differ.", "Only the nearest neighbours are listed, so longer bonds may be left out.", "The remaining notes are on the crystal's structure and ground state.", "The gap in r²SCAN+rVV10 is typically 20 to 30% too narrow, by our tests.", "With spin–orbit coupling a gap in r²SCAN+rVV10 is usually too narrow, so it needn't be nearer the real one than the gap without."], "caution": "Some of these results are doubtful; see the notes after them.", "values": {"host_band_gap_eV": 1.8, "stable_charges": [1, 0, -1], "transition_levels": [{"charges": "+1/0", "above_valence_band_eV": 0.41, "below_conduction_band_eV": 1.39}, {"charges": "0/-1", "above_valence_band_eV": 0.47, "below_conduction_band_eV": 1.33}]}, "structure": {"cell": {"a": 5.427, "b": 9.772, "c": 16.58}, "sites": [["Be", "4e", 0, 0, 0.0803], ["Te", "2c", 0, 0.5, 0], ["Te", "4f", 0, 0.5, 0.2408], ["Te", "8h", 0.1689, 0.1105, 0.3699], ["Cl", "4g", 0.2437, 0.9136, 0], ["Cl", "8h", 0.143, 0.1508, 0.1453]], "relaxed_in": "r²SCAN+rVV10", "starting_structure": "a measured one from the Crystallography Open Database"}, "ground_state": {"method": "r²SCAN+rVV10", "program": "our DFT code", "energy_above_hull_meV_per_atom": 0, "magnetic_order": "none"}, "notes_on_the_results": {"notes": ["VASP then ran HSE06 on four of the defect's structures and on the perfect cell, with the atoms held. Those are the states that were stable in r²SCAN or might become so, and the hybrid hasn't tested any other charge. The valence-band top is the perfect cell's highest level, moved by r²SCAN's step from its k-point to the true top, and the gap of 1.8 eV is HSE06's by our DFT code. These values leave out spin–orbit coupling, which narrows the ground state's gap by 0.16 eV.", "As the Fermi level rises through the gap, the defect's charge goes from +1 to 0, then −1. (+1/0) lies 0.41 eV above the valence-band top and 1.39 eV below the conduction-band bottom. (0/−1) lies 0.47 eV above the valence-band top and 1.33 eV below the conduction-band bottom.", "Counting from the valence-band top, the study from r²SCAN+rVV10's energies, in the same gap, has (+1/0) at 0.42 eV; (0/−1) at 0.54 eV. That study's energy at a charge of 0 isn't plain r²SCAN's, whose self-interaction tends to spread a carrier. The trapped hole's energy is taken from its orbital, as calculated in the same structure without that carrier.", "At a charge of −1, it has 1 Be at 2.21 Å and 1 Te at 2.66 Å, where Cl had 1 Be at 1.98 Å, and lies 0.3 Å off the site. At a charge of 0, with one unpaired electron and 71% of the atoms' spin on two Te, it has 1 Be at 2.25 Å and 1 Te at 2.57 Å, where Cl had 1 Be at 1.98 Å, and lies 0.4 Å off the site, and one Te atom has moved 1.1 Å towards the defect's site. At a charge of +1, it has 1 Be at 2.32 Å and 1 Te at 2.43 Å, where Cl had 1 Be at 1.98 Å, and lies 0.8 Å off the site, and one Te atom has moved 0.8 Å off its site.", "With self-interaction taken out, the study in r²SCAN traps a hole 0.54 eV from the valence-band top, at a charge of 0. Methods can differ by half an eV or more on such a carrier, even on one structure.", "At a charge of +1 at least one starting structure didn't settle, or rearranged the whole cell, and is left out.", "The charge 0 is stable by only 0.03 eV, which is within this method's error, so it may not be stable at all.", "The remaining notes are on the crystal's structure and ground state.", "The ground state's band edges weren't searched for again with spin–orbit coupling, so its gap with that may be too wide."]}, "run_times": {"this_property": ["Our DFT code, r²SCAN single point (30 atoms, 12 k-points): 20 s on 4 vCPUs (AMD EPYC).", "Our DFT code, r²SCAN single point (30 atoms, 48 k-points): 16 s on 16 vCPUs (AMD EPYC).", "Our DFT code, r²SCAN single point with band energies, 5 runs (30 atoms): from 13 s (12 k-points, bands at 15 k-points) to 25 s (12 k-points, bands at 28 k-points) on 16 vCPUs, summing to 1.8 min.", "Our DFT code, HSE06 single point with band energies (30 atoms, 8 k-points, bands at 3 k-points): 3.0 min on 32 vCPUs (Intel Xeon).", "Our DFT code, r²SCAN DFPT Γ-point phonons, permittivity and Born charges with their ground state (30 atoms, 24 k-points, further k-points of its own for the field's response): 2.6 min on 16 vCPUs (AMD EPYC).", "Our DFT code, r²SCAN DFPT Γ-point phonons with their ground state (30 atoms, 72 k-points): 9.0 min on 16 vCPUs (Intel Xeon).", "pydefect, finite-size charge corrections, 37 runs: 2 to 7 s each on 4 vCPUs, summing to 2.1 min.", "Its runs, timed or not, include those on the perfect crystal, and the semilocal search for the defect's structures."]}}